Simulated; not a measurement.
{"series": "A molecule breaks one of a surface atom's bonds (the etchant: HF; the surface: Ge(111), with one H on each top Ge atom; the site: 1; the bond: to *Ge (a back bond); the atom's end groups: Br₃; the atom's bonds to the solid: 1; the added atom: Ge)", "what_changes": "the proton's relay", "about": "These values are gathered from the members' own records, and the series may have further members that aren't given here. A pair of members is compared in the methods that have both. The methods disagree on it if two put it in opposite orders, each by more than any stated margin, and it's otherwise too close to tell if one is within that margin. Signs are counted likewise. A percentage is null where the mean size is within the margin. Agreement between methods doesn't show that they're right.", "quantities": [{"quantity": "the barrier from the lowest earlier minimum on the surface to the saddle, in eV", "methods_and_checks": ["Plane-wave PAW DFT on slabs in VASP 6.6.1, with no zero-point terms. A learned potential proposed the structures, r²SCAN+rVV10 converged them, and any other method is a single point on those. Where 17 saddles from the same search were set against experiments, mostly for small molecules on silicon and metals, r²SCAN+rVV10's energy from the gas was off by 0.38 eV on average (70% of their mean size), and too low in 16. Against seven measured activation energies of eliminations from silanes, halodisilanes and germanes in the gas, r²SCAN+rVV10 with zero-point terms was off by 0.18 eV on average (8%), and missed our mark on the changes between like reactions (0.28 eV off, or about 100% of their mean size). On those molecules ωB97M-V (7%) and CCSD(T) (5%) met our marks. The highest step of one atom's removal didn't predict the measured activation energies of eight whole etches of Si and SiO₂, and missed our mark. Three of those, all by halogens or their atoms, had a stage for which no path to a stable product was found, and the other five were off by 0.8 eV on average (about 80%). These checks, and any counts of repeated searches, are from calculations in our DFT code, another code. The quickest 26 of 28 steps that were searched afresh in both codes had the same sort of outcome, though in one a search found only a part of the path. Their r²SCAN+rVV10 barriers and other energies differed by a mean 0.018 eV (under 2%), and by at most 0.05 eV but for two reaction energies (0.13 and 0.28 eV), whose searches probably found different products. The other 2 weren't compared. RPBE has no dispersion term, so can put a state that dispersion binds, as it does a large adsorbed molecule, far too high. The methods' agreement is therefore also counted without it. A value “on a cluster” is a hybrid's on the slab, corrected to the named method on a cluster that is cut from it, and so isn't independent of that hybrid's."], "members": [{"member": "H₂O", "note": "Its own record lists a doubt.", "r²SCAN+rVV10": 2.51, "HSE06-D3(BJ)": 2.87, "rev-vdW-DF2": 2.45, "RPBE": 2.71, "ωB97M-V on a cluster": 2.92}, {"member": "none", "note": "Its own record lists a doubt.", "r²SCAN+rVV10": 2.27, "HSE06-D3(BJ)": 2.55, "rev-vdW-DF2": 2.17, "RPBE": 2.21, "ωB97M-V on a cluster": 2.62}], "agreement": {"margin": 0.03, "all methods but RPBE and ωB97M-V on a cluster": {"on_each_member's_sign": {"agree": 2, "disagree": 0}, "on_each_pair's_order": {"agree": 1, "disagree": 0}}, "all methods": {"on_each_member's_sign": {"agree": 2, "disagree": 0}, "on_each_pair's_order": {"agree": 1, "disagree": 0}}, "HSE06-D3(BJ) against r²SCAN+rVV10": {"on_each_member's_sign": {"agree": 2, "disagree": 0}, "on_each_pair's_order": {"agree": 1, "disagree": 0}, "mean_difference": 0.32, "mean_absolute_difference_as_percent_of_the_mean_size": 13.4, "mean_absolute_difference_in_changes_between_members_as_percent_of_their_mean_size": 33.3}, "rev-vdW-DF2 against r²SCAN+rVV10": {"on_each_member's_sign": {"agree": 2, "disagree": 0}, "on_each_pair's_order": {"agree": 1, "disagree": 0}, "mean_difference": -0.08, "mean_absolute_difference_as_percent_of_the_mean_size": 3.3, "mean_absolute_difference_in_changes_between_members_as_percent_of_their_mean_size": 16.7}, "RPBE against r²SCAN+rVV10": {"on_each_member's_sign": {"agree": 2, "disagree": 0}, "on_each_pair's_order": {"agree": 1, "disagree": 0}, "mean_difference": 0.07, "mean_absolute_difference_as_percent_of_the_mean_size": 5.4, "mean_absolute_difference_in_changes_between_members_as_percent_of_their_mean_size": 108.3}, "ωB97M-V on a cluster against r²SCAN+rVV10": {"on_each_member's_sign": {"agree": 2, "disagree": 0}, "on_each_pair's_order": {"agree": 1, "disagree": 0}, "mean_difference": 0.38, "mean_absolute_difference_as_percent_of_the_mean_size": 15.9, "mean_absolute_difference_in_changes_between_members_as_percent_of_their_mean_size": 25.0}}}, {"quantity": "the largest rise on the whole way from the reactants to the products, any desorption included, in eV", "methods_and_checks": ["Plane-wave PAW DFT on slabs in VASP 6.6.1, with no zero-point terms. A learned potential proposed the structures, r²SCAN+rVV10 converged them, and any other method is a single point on those. Where 17 saddles from the same search were set against experiments, mostly for small molecules on silicon and metals, r²SCAN+rVV10's energy from the gas was off by 0.38 eV on average (70% of their mean size), and too low in 16. Against seven measured activation energies of eliminations from silanes, halodisilanes and germanes in the gas, r²SCAN+rVV10 with zero-point terms was off by 0.18 eV on average (8%), and missed our mark on the changes between like reactions (0.28 eV off, or about 100% of their mean size). On those molecules ωB97M-V (7%) and CCSD(T) (5%) met our marks. The highest step of one atom's removal didn't predict the measured activation energies of eight whole etches of Si and SiO₂, and missed our mark. Three of those, all by halogens or their atoms, had a stage for which no path to a stable product was found, and the other five were off by 0.8 eV on average (about 80%). These checks, and any counts of repeated searches, are from calculations in our DFT code, another code. The quickest 26 of 28 steps that were searched afresh in both codes had the same sort of outcome, though in one a search found only a part of the path. Their r²SCAN+rVV10 barriers and other energies differed by a mean 0.018 eV (under 2%), and by at most 0.05 eV but for two reaction energies (0.13 and 0.28 eV), whose searches probably found different products. The other 2 weren't compared. RPBE has no dispersion term, so can put a state that dispersion binds, as it does a large adsorbed molecule, far too high. The methods' agreement is therefore also counted without it. A value “on a cluster” is a hybrid's on the slab, corrected to the named method on a cluster that is cut from it, and so isn't independent of that hybrid's."], "members": [{"member": "H₂O", "note": "Its own record lists a doubt.", "r²SCAN+rVV10": 2.51, "HSE06-D3(BJ)": 2.87, "rev-vdW-DF2": 2.45, "RPBE": 2.71, "ωB97M-V on a cluster": 2.92}, {"member": "none", "note": "Its own record lists a doubt.", "r²SCAN+rVV10": 2.27, "HSE06-D3(BJ)": 2.55, "rev-vdW-DF2": 2.17, "RPBE": 2.21, "ωB97M-V on a cluster": 2.62}], "agreement": {"margin": 0.03, "all methods but RPBE and ωB97M-V on a cluster": {"on_each_member's_sign": {"agree": 2, "disagree": 0}, "on_each_pair's_order": {"agree": 1, "disagree": 0}}, "all methods": {"on_each_member's_sign": {"agree": 2, "disagree": 0}, "on_each_pair's_order": {"agree": 1, "disagree": 0}}, "HSE06-D3(BJ) against r²SCAN+rVV10": {"on_each_member's_sign": {"agree": 2, "disagree": 0}, "on_each_pair's_order": {"agree": 1, "disagree": 0}, "mean_difference": 0.32, "mean_absolute_difference_as_percent_of_the_mean_size": 13.4, "mean_absolute_difference_in_changes_between_members_as_percent_of_their_mean_size": 33.3}, "rev-vdW-DF2 against r²SCAN+rVV10": {"on_each_member's_sign": {"agree": 2, "disagree": 0}, "on_each_pair's_order": {"agree": 1, "disagree": 0}, "mean_difference": -0.08, "mean_absolute_difference_as_percent_of_the_mean_size": 3.3, "mean_absolute_difference_in_changes_between_members_as_percent_of_their_mean_size": 16.7}, "RPBE against r²SCAN+rVV10": {"on_each_member's_sign": {"agree": 2, "disagree": 0}, "on_each_pair's_order": {"agree": 1, "disagree": 0}, "mean_difference": 0.07, "mean_absolute_difference_as_percent_of_the_mean_size": 5.4, "mean_absolute_difference_in_changes_between_members_as_percent_of_their_mean_size": 108.3}, "ωB97M-V on a cluster against r²SCAN+rVV10": {"on_each_member's_sign": {"agree": 2, "disagree": 0}, "on_each_pair's_order": {"agree": 1, "disagree": 0}, "mean_difference": 0.38, "mean_absolute_difference_as_percent_of_the_mean_size": 15.9, "mean_absolute_difference_in_changes_between_members_as_percent_of_their_mean_size": 25.0}}}, {"quantity": "the saddle's energy from the gas, in eV", "methods_and_checks": ["Plane-wave PAW DFT on slabs in VASP 6.6.1, with no zero-point terms. A learned potential proposed the structures, r²SCAN+rVV10 converged them, and any other method is a single point on those. Where 17 saddles from the same search were set against experiments, mostly for small molecules on silicon and metals, r²SCAN+rVV10's energy from the gas was off by 0.38 eV on average (70% of their mean size), and too low in 16. Against seven measured activation energies of eliminations from silanes, halodisilanes and germanes in the gas, r²SCAN+rVV10 with zero-point terms was off by 0.18 eV on average (8%), and missed our mark on the changes between like reactions (0.28 eV off, or about 100% of their mean size). On those molecules ωB97M-V (7%) and CCSD(T) (5%) met our marks. The highest step of one atom's removal didn't predict the measured activation energies of eight whole etches of Si and SiO₂, and missed our mark. Three of those, all by halogens or their atoms, had a stage for which no path to a stable product was found, and the other five were off by 0.8 eV on average (about 80%). These checks, and any counts of repeated searches, are from calculations in our DFT code, another code. The quickest 26 of 28 steps that were searched afresh in both codes had the same sort of outcome, though in one a search found only a part of the path. Their r²SCAN+rVV10 barriers and other energies differed by a mean 0.018 eV (under 2%), and by at most 0.05 eV but for two reaction energies (0.13 and 0.28 eV), whose searches probably found different products. The other 2 weren't compared. RPBE has no dispersion term, so can put a state that dispersion binds, as it does a large adsorbed molecule, far too high. The methods' agreement is therefore also counted without it. A value “on a cluster” is a hybrid's on the slab, corrected to the named method on a cluster that is cut from it, and so isn't independent of that hybrid's."], "members": [{"member": "H₂O", "note": "Its own record lists a doubt.", "r²SCAN+rVV10": 1.62, "HSE06-D3(BJ)": 2.09, "rev-vdW-DF2": 1.62, "RPBE": 2.44, "ωB97M-V on a cluster": 2.2}, {"member": "none", "note": "Its own record lists a doubt.", "r²SCAN+rVV10": 1.99, "HSE06-D3(BJ)": 2.31, "rev-vdW-DF2": 1.91, "RPBE": 2.16, "ωB97M-V on a cluster": 2.4}], "agreement": {"margin": 0.03, "all methods but RPBE and ωB97M-V on a cluster": {"on_each_member's_sign": {"agree": 2, "disagree": 0}, "on_each_pair's_order": {"agree": 1, "disagree": 0}}, "all methods": {"on_each_member's_sign": {"agree": 2, "disagree": 0}, "on_each_pair's_order": {"agree": 0, "disagree": 1}}, "HSE06-D3(BJ) against r²SCAN+rVV10": {"on_each_member's_sign": {"agree": 2, "disagree": 0}, "on_each_pair's_order": {"agree": 1, "disagree": 0}, "mean_difference": 0.395, "mean_absolute_difference_as_percent_of_the_mean_size": 21.9, "mean_absolute_difference_in_changes_between_members_as_percent_of_their_mean_size": 40.5}, "rev-vdW-DF2 against r²SCAN+rVV10": {"on_each_member's_sign": {"agree": 2, "disagree": 0}, "on_each_pair's_order": {"agree": 1, "disagree": 0}, "mean_difference": -0.04, "mean_absolute_difference_as_percent_of_the_mean_size": 2.2, "mean_absolute_difference_in_changes_between_members_as_percent_of_their_mean_size": 21.6}, "RPBE against r²SCAN+rVV10": {"on_each_member's_sign": {"agree": 2, "disagree": 0}, "on_each_pair's_order": {"agree": 0, "disagree": 1}, "mean_difference": 0.495, "mean_absolute_difference_as_percent_of_the_mean_size": 27.4, "mean_absolute_difference_in_changes_between_members_as_percent_of_their_mean_size": 175.7}, "ωB97M-V on a cluster against r²SCAN+rVV10": {"on_each_member's_sign": {"agree": 2, "disagree": 0}, "on_each_pair's_order": {"agree": 1, "disagree": 0}, "mean_difference": 0.495, "mean_absolute_difference_as_percent_of_the_mean_size": 27.4, "mean_absolute_difference_in_changes_between_members_as_percent_of_their_mean_size": 45.9}}}, {"quantity": "the adsorption energy, in eV", "methods_and_checks": ["Plane-wave PAW DFT on slabs in VASP 6.6.1, with no zero-point terms. A learned potential proposed the structures, r²SCAN+rVV10 converged them, and any other method is a single point on those. Where 17 saddles from the same search were set against experiments, mostly for small molecules on silicon and metals, r²SCAN+rVV10's energy from the gas was off by 0.38 eV on average (70% of their mean size), and too low in 16. Against seven measured activation energies of eliminations from silanes, halodisilanes and germanes in the gas, r²SCAN+rVV10 with zero-point terms was off by 0.18 eV on average (8%), and missed our mark on the changes between like reactions (0.28 eV off, or about 100% of their mean size). On those molecules ωB97M-V (7%) and CCSD(T) (5%) met our marks. The highest step of one atom's removal didn't predict the measured activation energies of eight whole etches of Si and SiO₂, and missed our mark. Three of those, all by halogens or their atoms, had a stage for which no path to a stable product was found, and the other five were off by 0.8 eV on average (about 80%). These checks, and any counts of repeated searches, are from calculations in our DFT code, another code. The quickest 26 of 28 steps that were searched afresh in both codes had the same sort of outcome, though in one a search found only a part of the path. Their r²SCAN+rVV10 barriers and other energies differed by a mean 0.018 eV (under 2%), and by at most 0.05 eV but for two reaction energies (0.13 and 0.28 eV), whose searches probably found different products. The other 2 weren't compared. RPBE has no dispersion term, so can put a state that dispersion binds, as it does a large adsorbed molecule, far too high. The methods' agreement is therefore also counted without it. A value “on a cluster” is a hybrid's on the slab, corrected to the named method on a cluster that is cut from it, and so isn't independent of that hybrid's."], "members": [{"member": "H₂O", "note": "Its own record lists a doubt.", "r²SCAN+rVV10": -0.9, "HSE06-D3(BJ)": -0.78, "rev-vdW-DF2": -0.84, "RPBE": -0.27, "ωB97M-V on a cluster": -0.72}, {"member": "none", "note": "Its own record lists a doubt.", "r²SCAN+rVV10": -0.28, "HSE06-D3(BJ)": -0.24, "rev-vdW-DF2": -0.26, "RPBE": -0.05, "ωB97M-V on a cluster": -0.22}], "agreement": {"margin": 0.03, "all methods but RPBE and ωB97M-V on a cluster": {"on_each_member's_sign": {"agree": 2, "disagree": 0}, "on_each_pair's_order": {"agree": 1, "disagree": 0}}, "all methods": {"on_each_member's_sign": {"agree": 2, "disagree": 0}, "on_each_pair's_order": {"agree": 1, "disagree": 0}}, "HSE06-D3(BJ) against r²SCAN+rVV10": {"on_each_member's_sign": {"agree": 2, "disagree": 0}, "on_each_pair's_order": {"agree": 1, "disagree": 0}, "mean_difference": 0.08, "mean_absolute_difference_as_percent_of_the_mean_size": 13.6, "mean_absolute_difference_in_changes_between_members_as_percent_of_their_mean_size": 12.9}, "rev-vdW-DF2 against r²SCAN+rVV10": {"on_each_member's_sign": {"agree": 2, "disagree": 0}, "on_each_pair's_order": {"agree": 1, "disagree": 0}, "mean_difference": 0.04, "mean_absolute_difference_as_percent_of_the_mean_size": 6.8, "mean_absolute_difference_in_changes_between_members_as_percent_of_their_mean_size": 6.5}, "RPBE against r²SCAN+rVV10": {"on_each_member's_sign": {"agree": 2, "disagree": 0}, "on_each_pair's_order": {"agree": 1, "disagree": 0}, "mean_difference": 0.43, "mean_absolute_difference_as_percent_of_the_mean_size": 72.9, "mean_absolute_difference_in_changes_between_members_as_percent_of_their_mean_size": 64.5}, "ωB97M-V on a cluster against r²SCAN+rVV10": {"on_each_member's_sign": {"agree": 2, "disagree": 0}, "on_each_pair's_order": {"agree": 1, "disagree": 0}, "mean_difference": 0.12, "mean_absolute_difference_as_percent_of_the_mean_size": 20.3, "mean_absolute_difference_in_changes_between_members_as_percent_of_their_mean_size": 19.4}}}, {"quantity": "the reaction energy, in eV", "methods_and_checks": ["Plane-wave PAW DFT on slabs in VASP 6.6.1, with no zero-point terms. A learned potential proposed the structures, r²SCAN+rVV10 converged them, and any other method is a single point on those. Where 17 saddles from the same search were set against experiments, mostly for small molecules on silicon and metals, r²SCAN+rVV10's energy from the gas was off by 0.38 eV on average (70% of their mean size), and too low in 16. Against seven measured activation energies of eliminations from silanes, halodisilanes and germanes in the gas, r²SCAN+rVV10 with zero-point terms was off by 0.18 eV on average (8%), and missed our mark on the changes between like reactions (0.28 eV off, or about 100% of their mean size). On those molecules ωB97M-V (7%) and CCSD(T) (5%) met our marks. The highest step of one atom's removal didn't predict the measured activation energies of eight whole etches of Si and SiO₂, and missed our mark. Three of those, all by halogens or their atoms, had a stage for which no path to a stable product was found, and the other five were off by 0.8 eV on average (about 80%). These checks, and any counts of repeated searches, are from calculations in our DFT code, another code. The quickest 26 of 28 steps that were searched afresh in both codes had the same sort of outcome, though in one a search found only a part of the path. Their r²SCAN+rVV10 barriers and other energies differed by a mean 0.018 eV (under 2%), and by at most 0.05 eV but for two reaction energies (0.13 and 0.28 eV), whose searches probably found different products. The other 2 weren't compared. RPBE has no dispersion term, so can put a state that dispersion binds, as it does a large adsorbed molecule, far too high. The methods' agreement is therefore also counted without it. A value “on a cluster” is a hybrid's on the slab, corrected to the named method on a cluster that is cut from it, and so isn't independent of that hybrid's. A relay comes back unchanged, so it can't change this energy. Any differences here only show which forms of the surface and the product each case's search found."], "members": [{"member": "H₂O", "note": "Its own record lists a doubt.", "r²SCAN+rVV10": 0.52, "HSE06-D3(BJ)": 0.94, "rev-vdW-DF2": 0.66, "RPBE": -0.09, "ωB97M-V on a cluster": 0.7}, {"member": "none", "note": "Its own record lists a doubt.", "r²SCAN+rVV10": 0.52, "HSE06-D3(BJ)": 0.95, "rev-vdW-DF2": 0.66, "RPBE": -0.09, "ωB97M-V on a cluster": 0.71}], "agreement": {"margin": 0.03, "all methods but RPBE and ωB97M-V on a cluster": {"on_each_member's_sign": {"agree": 2, "disagree": 0}, "on_each_pair's_order": {"agree": 0, "disagree": 0, "too_close_to_tell": 1}}, "all methods": {"on_each_member's_sign": {"agree": 0, "disagree": 2}, "on_each_pair's_order": {"agree": 0, "disagree": 0, "too_close_to_tell": 1}}, "HSE06-D3(BJ) against r²SCAN+rVV10": {"on_each_member's_sign": {"agree": 2, "disagree": 0}, "on_each_pair's_order": {"agree": 0, "disagree": 0, "too_close_to_tell": 1}, "mean_difference": 0.425, "mean_absolute_difference_as_percent_of_the_mean_size": 81.7, "mean_absolute_difference_in_changes_between_members_as_percent_of_their_mean_size": null}, "rev-vdW-DF2 against r²SCAN+rVV10": {"on_each_member's_sign": {"agree": 2, "disagree": 0}, "on_each_pair's_order": {"agree": 0, "disagree": 0, "too_close_to_tell": 1}, "mean_difference": 0.14, "mean_absolute_difference_as_percent_of_the_mean_size": 26.9, "mean_absolute_difference_in_changes_between_members_as_percent_of_their_mean_size": null}, "RPBE against r²SCAN+rVV10": {"on_each_member's_sign": {"agree": 0, "disagree": 2}, "on_each_pair's_order": {"agree": 0, "disagree": 0, "too_close_to_tell": 1}, "mean_difference": -0.61, "mean_absolute_difference_as_percent_of_the_mean_size": 117.3, "mean_absolute_difference_in_changes_between_members_as_percent_of_their_mean_size": null}, "ωB97M-V on a cluster against r²SCAN+rVV10": {"on_each_member's_sign": {"agree": 2, "disagree": 0}, "on_each_pair's_order": {"agree": 0, "disagree": 0, "too_close_to_tell": 1}, "mean_difference": 0.185, "mean_absolute_difference_as_percent_of_the_mean_size": 35.6, "mean_absolute_difference_in_changes_between_members_as_percent_of_their_mean_size": null}}}]}